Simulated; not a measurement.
{"formula": "AgZn2AlTe4", "space_group": "I-42m", "property": "point defect", "of": {"defect": "Ag on Zn's site"}, "method": {"name": "r²SCAN+rVV10 supercell at one k-point, searched from several starting structures in PBEsol, corrected for its size, and set against HSE06's band edges", "program": "VASP 6.6.1, with our DFT code for the band edges and the permittivity, and pydefect 0.10.1 for the correction", "known_error": "This sort of defect wasn't checked systematically, but donors' levels deeper than 0.1 eV were 0.4 eV from measured ones on average, and anion vacancies' 0.6 eV; formation energies were 0.5 eV off for Schottky and Frenkel pairs, nearly all in halides, and a like calculation of neutral oxygen vacancies was 0.8 eV off."}, "notes": ["Charges from +3 to −3 were calculated, in a supercell of 48 atoms whose images lie 11.5 Å apart. There, at one mean-value k-point, away from Γ, VASP relaxed 18 defect structures with PBEsol, and then, with r²SCAN+rVV10, the best at each charge that the defect held. A relaxation stops, often at its first step in the second functional, once it is predicted to gain under 4 meV more in the first or 8 meV in the second, and that gain is counted. One that runs out of steps may have up to 50 meV left. The size correction (after Kumagai and Oba) uses a static permittivity of 10.0 to 10.1 by axis.", "Where Ag has a partly filled d or f shell, its levels are less sure, since r²SCAN misplaces such a shell.", "Only the nearest neighbours are listed, so longer bonds may be left out.", "The remaining notes are on the crystal's structure and ground state.", "r²SCAN+rVV10 puts Cu's and Ag's filled d levels too high, so such a compound's gap is typically 0.6 to 1.1 eV too narrow, and can close.", "With spin–orbit coupling a gap in r²SCAN+rVV10 is usually too narrow, so it needn't be nearer the real one than the gap without."], "caution": "Some of these results are doubtful; see the notes after them.", "values": {"host_band_gap_eV": 2.08, "stable_charges": [0, -1], "transition_levels": [{"charges": "0/-1", "above_valence_band_eV": 0.17, "below_conduction_band_eV": 1.91}], "formation_energy_with_fermi_level_at_valence_band_top_eV": {"0": 0.74, "-1": 0.91}, "formation_energy_with_fermi_level_in_mid_gap_eV": -0.13, "growth_for_these_energies": {"favours_the_defect": "most", "chemical_potentials_from_elements_at_0_K_eV": {"Ag": -0.12, "Zn": -1.07}, "in_equilibrium_with": ["the phases into which the crystal would decompose, in its place", "elemental Te", "solid AgAlTe₂ from the Materials Project", "solid Ag₂Te from the Materials Project"]}, "opposite_growth": {"chemical_potentials_from_elements_at_0_K_eV": {"Ag": 0.0, "Zn": -0.68}, "in_equilibrium_with": ["the phases into which the crystal would decompose, in its place", "elemental Ag", "solid ZnTe from the Materials Project", "solid ZnAl₂Te₄ from the Materials Project"], "adds_to_formation_energy_eV": 0.26}, "unpaired_electrons": {"0": 1, "-1": 0}}, "structure": {"cell": {"a": 6.202, "c": 12.129}, "sites": [["Ag", "2a", 0, 0, 0], ["Zn", "4d", 0, 0.5, 0.25], ["Al", "2b", 0, 0, 0.5], ["Te", "8i", 0.2406, 0.2406, 0.3719]], "relaxed_in": "r²SCAN+rVV10", "starting_structure": "a calculated one, made by putting other elements into a structure from the Materials Project or the Crystallography Open Database and relaxing it with the learned potential PET-OMat"}, "ground_state": {"method": "r²SCAN+rVV10", "program": "our DFT code", "energy_above_hull_meV_per_atom": 5, "magnetic_order": "none"}, "notes_on_the_results": {"notes": ["Aligned by the mean electrostatic potential, HSE06's valence-band top lies 0.29 eV below r²SCAN+rVV10's, and its conduction-band bottom 0.18 eV above r²SCAN+rVV10's, whose gap is 1.61 eV with the supercell's settings. These values leave out spin–orbit coupling, which narrows the ground state's gap by 0.22 eV. Unless it is said below, a deep level stays put while those edges move, so its depth changes by that edge's shift.", "At a charge of 0 the hole has a wide orbital made of the band's own states, so that hole's energy is counted from the valence-band top, and moves with it from r²SCAN to HSE06.", "At a charge of −1, it has 4 Te at 2.73 Å, where Zn had 4 Te at 2.65 Å. At a charge of 0, with one unpaired electron and 49% of the atoms' spin on five Te and two Ag, it has 4 Te at 2.72 Å, where Zn had 4 Te at 2.65 Å.", "These energies put the crystal 5 meV per atom above its competing phases of other formulas, which is within the functional's error, so it is taken as level with them, which narrows the chemical potentials' range or fixes them.", "The following capture's numbers are only for information, and aren't settled, since a carrier has a wide orbital, which so small a cell confines. At a charge of 0 the defect can capture an electron from the conduction-band bottom, which frees 1.91 eV. The atoms then move, by 1.0 amu^½ Å in mass-weighted distance, and give 0.07 eV to phonons, so the emission peaks at 1.84 eV. Of that relaxation, 0.04 eV is the correction for the cell's size, mostly for the ions' polarisation beyond it. The motion and its forces are only those within the cell. They relax too little within the cell for the phonons' energy to be told from noise, but by a classical estimate the band is 0.14 eV wide at half its height at 300 K. As it came, that energy is 24 meV, for a Huang–Rhys factor of 3.0, which is only for information. The two states' parabolas cross 11.6 eV up, which is the classical barrier to capture without light. Any error in HSE06's gap passes into these energies.", "With the Fermi level at the valence-band top, the formation energy is 1.33 eV at a charge of +2 and 0.89 eV at +1. By these runs those charges are never stable, and in a larger cell the defect may not keep them.", "With the Fermi level less than 1.17 eV below the conduction-band bottom its energy is below zero, so it would form until it had pushed the Fermi level back."]}, "run_times": {"this_property": ["Our DFT code, r²SCAN single point, 2 runs (8 atoms): 8 s (36 k-points) and 14 s (200 k-points) on 4 vCPUs (Intel Xeon 6975P-C).", "Our DFT code, r²SCAN single point with band energies, 3 runs (8 atoms): from 8 s (36 k-points, bands at 13 k-points) to 22 s (36 k-points, bands at 49 k-points) on 4 vCPUs, summing to 38 s.", "Our DFT code, HSE06 single point with band energies (8 atoms, 75 k-points, bands at 2 k-points): 61 s on 16 vCPUs (Intel Xeon).", "Our DFT code, r²SCAN DFPT Γ-point phonons, permittivity and Born charges with their ground state (8 atoms, 75 k-points, 7×7×7 k-mesh for the density and further k-points of its own for the field's response): 3.4 min on 4 vCPUs (Intel Xeon 6975P-C).", "pydefect, finite-size charge corrections, 21 runs: 2 to 4 s each on 4 vCPUs, summing to 51 s.", "Its runs, timed or not, include those on the perfect crystal, and any on an element, but not those behind its hull of competing phases."]}}